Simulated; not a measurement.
{"formula": "LiTaO3", "space_group": "Pnma", "property": "point defect", "of": {"defect": "Ta on Li's site"}, "method": {"name": "DD-RSH-CAM supercell at one k-point, with the atoms held where r²SCAN left them after a search in PBEsol, and corrected for its size", "program": "VASP 6.6.1, with our DFT code for the band gap and the permittivities, and pydefect 0.10.1 for the correction"}, "notes": ["Charges from +4 to +2 were calculated, in a supercell of 80 atoms whose images lie 9.9 Å apart. There, at one mean-value k-point, away from Γ, VASP relaxed twelve defect structures with PBEsol, and then, with r²SCAN, the best at each charge that the defect held. A relaxation stops, often at its first step in the second functional, once it is predicted to gain under 4 meV more in the first or 8 meV in the second, and that gain is counted. One that runs out of steps may have up to 50 meV left. The size correction (after Kumagai and Oba) uses a static permittivity of 19 to 76 by axis.", "Where Ta has a partly filled d or f shell, its levels are less sure, since its structures and spins come from semilocal functionals, and a hybrid too can misplace such a shell.", "Each charge's spin was chosen at a k-point that splits degenerate levels, and in PBEsol unless another came close there, so a higher one may be the true one. Only the nearest neighbours are listed, so longer bonds may be left out.", "The remaining notes are on the crystal's structure and ground state.", "In a wide-gap oxide of Ti, V, Nb, Ta, Mo or W, the gap in r²SCAN is typically 0 to 15% below the measured edge of absorption, by our tests."], "caution": "Some of these results are doubtful; see the notes after them.", "structure": {"cell": {"a": 5.076, "b": 8.499, "c": 4.702}, "sites": [["Li", "4a", 0, 0, 0], ["Ta", "4c", 0.0564, 0.25, 0.4431], ["O", "4c", 0.3917, 0.25, 0.6924], ["O", "8d", 0.2022, 0.6023, 0.7068]], "relaxed_in": "r²SCAN", "starting_structure": "a calculated one from the Materials Project"}, "values": {"host_band_gap_eV": 5.43, "stable_charges": null, "transition_levels": [{"charges": "+4/+3", "above_valence_band_eV": 3.87, "below_conduction_band_eV": 1.56}, {"charges": "+3/+2", "above_valence_band_eV": 4.57, "below_conduction_band_eV": 0.86}, {"charges": "+2/+1", "above_valence_band_eV": null, "below_conduction_band_eV": null}, {"charges": "+1/0", "above_valence_band_eV": null, "below_conduction_band_eV": null}]}, "ground_state": {"method": "r²SCAN", "program": "our DFT code", "energy_above_hull_meV_per_atom": 111, "magnetic_order": "none"}, "notes_on_the_results": {"notes": ["VASP then ran DD-RSH-CAM on three of the defect's structures and on the perfect cell, with the atoms held. Those are the states that were stable in r²SCAN or might become so, with any other spin that lay lowest in PBEsol but that neither of the two could hold, and the hybrid hasn't tested any other charge. The valence-band top is the perfect cell's highest level, moved by r²SCAN's step from its k-point to the true top, and the gap of 5.4 eV is DD-RSH-CAM's by our DFT code. These values leave out spin–orbit coupling, which hardly changes the ground state's gap. DD-RSH-CAM's share of exact exchange falls from 100% at short range to 22% at long range, which is the inverse of the crystal's electronic permittivity, and is half way between at 0.3 Å. Where a band edge is made of d levels whose shell isn't full, DD-RSH-CAM's gap can be far too wide: by 1 to 3 eV in the monoxides from MnO to NiO (Liu et al., 2020, J. Phys.: Condens. Matter 32, 015502). In our tests it is 0.7 eV too wide in TiO₂, whose shell is empty, and in LiCoO₂, whose cobalt has no moment, it is 6.5 eV where HSE06 gives 4.2.", "As the Fermi level rises through the gap, the defect's charge seems to go from +4 to +3, then +2, then +1, then 0. (+4/+3) lies 3.87 eV above the valence-band top and 1.56 eV below the conduction-band bottom. (+3/+2) lies 4.57 eV above the valence-band top and 0.86 eV below the conduction-band bottom. (+2/+1) isn't settled: at a charge of +1, its electron might trap itself in so polar a crystal, and no distortion that would trap it was calculated. (+1/0) isn't settled: at a charge of +1, its electron might trap itself in so polar a crystal, and no distortion that would trap it was calculated. It isn't known whether the defect can turn negative.", "Counting from the valence-band top, the study from r²SCAN's energies, in HSE06's gap of 4.2 eV, has (+4/+3) at 3.14 eV; (+3/+2) at 3.64 eV; (+2/+1) not settled; (+1/0) not settled. That puts (+4/+3) 1.11 eV and (+3/+2) 0.60 eV below HSE06's conduction-band bottom. Not all of that study's levels are settled.", "At a charge of +4, it has 7 O at 1.95 to 2.18 Å, where Li had 4 O at 1.93 to 2.00 Å, and lies 0.4 Å off the site, and one O atom has moved 0.7 Å towards the defect's site. At a charge of +3, with one unpaired electron and 65% of the atoms' spin on one Ta, it has 7 O at 2.00 to 2.23 Å, where Li had 5 O at 1.93 to 2.37 Å, and lies 0.4 Å off the site. At a charge of +2, it has 7 O at 2.01 to 2.27 Å, where Li had 4 O at 1.93 to 2.00 Å, and lies 0.4 Å off the site.", "The remaining notes are on the crystal's structure and ground state.", "The crystal lies 111 meV per atom above another structure of this formula, a measured one (COD 2101846) in space group R3c."], "on_the_method": {"known_error": "This sort of defect wasn't checked systematically, but donors' levels deeper than 0.1 eV were 0.4 eV from measured ones on average, and anion vacancies' 0.2 eV."}}, "run_times": {"this_property": ["Our DFT code, r²SCAN DFPT permittivity and Born charges with their ground state (20 atoms, 48 k-points, further k-points of its own for the field's response): 10 s on 16 vCPUs (AMD EPYC).", "Our DFT code, RPA@r²SCAN dielectric matrix at one q-point with its ground state (20 atoms, 4 k-points, 846 empty bands, 150 eV screening cutoff): 29 s on 16 vCPUs (Intel Xeon).", "Our DFT code, DD-RSH-CAM single point (20 atoms, 32 k-points): 65 s on 16 vCPUs (Intel Xeon).", "Our DFT code, r²SCAN single point (20 atoms, 48 k-points): 11 s on 4 vCPUs (AMD EPYC).", "Our DFT code, HSE06 single point (20 atoms, 32 k-points): 26 s on 16 vCPUs (AMD EPYC).", "Our DFT code, r²SCAN single point with band energies (20 atoms, 108 k-points, bands at 4 k-points): 16 s on 4 vCPUs (Intel Xeon Platinum 8488C).", "Our DFT code, r²SCAN DFPT Γ-point phonons, permittivity and Born charges with their ground state (20 atoms, 48 k-points, 192-point k-mesh for the field's response in a reduced basis): 4.0 min on 16 vCPUs (AMD EPYC).", "pydefect, finite-size charge corrections, 18 runs: 2 to 3 s each on 4 vCPUs, summing to 43 s.", "Its runs, timed or not, include those on the perfect crystal, and the semilocal search for the defect's structures."]}}